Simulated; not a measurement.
{"formula": "Li2Al(CO3)(PO4)", "space_group": "P2_1/m", "property": "electric field gradients and quadrupole couplings", "method": {"name": "r²SCAN", "program": "dft", "known_error": "In our tests on 74 crystals, 83 quadrupole couplings of various elements lay typically 10% from the measured ones, and within 25% four times in five, though small ones can be far off."}, "notes": ["The gradients are for atoms at rest. Vzz is the tensor's principal value of largest size. A coupling is the size of eQVzz/h, for the isotope's tabulated quadrupole moment Q (Stone, IAEA, INDC(NDS)-0833, 2021). A site's number counts its element's sites in the structure's order.", "The remaining notes are on the crystal's structure and ground state.", "The gap in r²SCAN is typically 20 to 30% too narrow, by our tests."], "caution": "Some of these results are doubtful; see the notes after them.", "structure": {"cell": {"a": 4.949, "b": 6.143, "c": 8.292, "beta": 94.32}, "sites": [["Li", "4f", 0.2216, 0.015, 0.2896], ["Al", "2e", 0.7912, 0.25, 0.1541], ["C", "2e", 0.7336, 0.25, 0.4373], ["P", "2e", 0.2719, 0.25, 0.925], ["O", "2e", 0.1417, 0.25, 0.0883], ["O", "2e", 0.536, 0.25, 0.3224], ["O", "2e", 0.582, 0.25, 0.9629], ["O", "2e", 0.6945, 0.25, 0.5846], ["O", "2e", 0.971, 0.25, 0.3805], ["O", "4f", 0.1821, 0.0505, 0.8259]], "relaxed_in": "r²SCAN", "starting_structure": "a calculated one from the Materials Project"}, "values": {"sites": {"Li": {"Vzz_1e21_V_per_m2": 0.121, "asymmetry": 0.85, "isotope": "7Li", "quadrupole_coupling_size_MHz": 0.117, "highest_NQR_line_MHz": 0.065}, "Al": {"Vzz_1e21_V_per_m2": -0.74, "asymmetry": 0.19, "Vzz_axis": "along b (towards a neighbouring O)", "isotope": "27Al", "quadrupole_coupling_size_MHz": 2.62, "highest_NQR_line_MHz": 0.782}, "C": {"Vzz_1e21_V_per_m2": 3.14, "asymmetry": 0.28}, "P": {"Vzz_1e21_V_per_m2": -1.35, "asymmetry": 0.6}, "O1": {"Vzz_1e21_V_per_m2": 9.6, "asymmetry": 0.26, "isotope": "17O", "quadrupole_coupling_size_MHz": 5.94, "highest_NQR_line_MHz": 1.76}, "O2": {"Vzz_1e21_V_per_m2": 12.0, "asymmetry": 0.42, "isotope": "17O", "quadrupole_coupling_size_MHz": 7.43, "highest_NQR_line_MHz": 2.16}, "O3": {"Vzz_1e21_V_per_m2": 9.61, "asymmetry": 0.34, "isotope": "17O", "quadrupole_coupling_size_MHz": 5.95, "highest_NQR_line_MHz": 1.75}, "O4": {"Vzz_1e21_V_per_m2": -13.7, "asymmetry": 0.72, "isotope": "17O", "quadrupole_coupling_size_MHz": 8.5, "highest_NQR_line_MHz": 2.36}, "O5": {"Vzz_1e21_V_per_m2": 12.1, "asymmetry": 0.57, "isotope": "17O", "quadrupole_coupling_size_MHz": 7.51, "highest_NQR_line_MHz": 2.13}, "O6": {"Vzz_1e21_V_per_m2": 9.71, "asymmetry": 0.25, "isotope": "17O", "quadrupole_coupling_size_MHz": 6.01, "highest_NQR_line_MHz": 1.78}}}, "ground_state": {"method": "r²SCAN", "program": "dft", "energy_above_hull_meV_per_atom": 24, "magnetic_order": "none"}, "notes_on_the_results": {"notes": ["By Löwdin's projections, Al's p orbital along the axis of Vzz holds 0.43 electrons, and the two across it 0.41 each on average. These counts move charge from anions to cations, so they compare only between sites with like neighbours, and to about 0.03 electron. In our tests an imbalance of under 0.2 electron followed the gradient poorly.", "Where the asymmetry is near 1, Vzz's sign and axis say little."]}, "run_times": {"this_property": ["r²SCAN single point with electric field gradients (24 atoms, 160 k-points): 10 s on 16 vCPUs (Intel Xeon).", "r²SCAN single point (24 atoms, 160 k-points): 10 s on 16 vCPUs (Intel Xeon).", "Together these used 5.3 vCPU-minutes."]}}